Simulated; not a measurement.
{"material": "amorphous Y₆₅Zr₁₉Hf₁₀Ta₆ oxide", "family": "amorphous high-κ oxides", "design": {"base": "Y", "second": "Hf", "second_percent": 10, "third": "Zr", "third_percent": 19, "fourth": "Ta", "fourth_percent": 6, "nitrogen": 0}, "nominal_atomic_percent": {"Hf": 3.7, "O": 63.03, "Ta": 2.22, "Y": 24.03, "Zr": 7.02}, "method": "One cell of this glass, which learned potentials quenched from the melt and DFT then relaxed. One cell's values scatter about the glass's. Springs kept the hot anions from pairing. So fast a quench leaves more disorder than a real glass has, and the composition may really crystallise or unmix. VASP then calculated the cells in r²SCAN+rVV10 at one k-point, without spin. A cell counts as relaxed if no force is over 0.15 eV/Å. A learned potential proposes how the ions follow a strain or a field, and directions in which it slides are pinned. That can leave one cell's modulus a fifth too high. The moduli are Voigt's averages, an upper bound. Neighbours are counted within 1.32 times the cation's usual distance to its three nearest anions, and their means are over the cations. The mean bond length averages each kind of bond's median. The formation energy is from the elements' crystals and molecules, whose runs had their own cutoff and k-meshes, with no correction. The electrons' responses are plain r²SCAN's. The spectrum is of independent electrons on a finer mesh, with the empty bands raised by HSE06's shift. Tauc's line is fitted where α is 30,000 to 200,000 per cm, and no gap is given where it ends well below the cells' lowest transitions. The index is at 633 nm, from ε∞ in a finite field, with that spectrum's dispersion.", "check_against_measurements": {"summary": "Against measurements on dense films and bulk glasses of oxides and oxynitrides, this method's mean error, and its root-mean-square error in a change, were: density 1% low and 5% (45 cases); Young's modulus 18% low and 21% (29 cases); index 1% high and 3% (34 cases); dielectric constant κ 3% low and 37% (76 cases); Tauc gap 13% low and 23% (31 cases, and 1 with no value). Over amorphous materials of all sorts, they were 1% high and 2% for 50 bond lengths, and 1% high and 13% for 53 coordination numbers. No formation energy or thermal conductivity was compared.", "properties": {"density": {"bar": "met", "least_change_taken_as_resolved": "12%"}, "Young's modulus": {"bar": "missed, with an error in a change of 21% (23% among films), against a bar of 11% and 64% for predicting no change", "least_change_taken_as_resolved": "26%"}, "refractive index": {"bar": "missed, with an error in a change of 4.1% among films, against a bar of 3.5% and 19% for predicting no change", "least_change_taken_as_resolved": "7%"}, "dielectric constant κ": {"bar": "missed, with an error in a change of 37% (45% among films), against a bar of 15% and 90% for predicting no change", "least_change_taken_as_resolved": "57%"}, "Tauc gap": {"bar": "missed, with an error in a change of 23%, against a bar of 9% and 39% for predicting no change", "least_change_taken_as_resolved": "26%"}, "mean bond length": {"bar": "missed, with an error in a change of 2.7% among films, against a bar of 2% and 22% for predicting no change", "least_change_taken_as_resolved": "4%"}, "mean coordination number": {"bar": "missed, with an error in a change of 13% (15% among films), against a bar of 10% and 69% for predicting no change", "least_change_taken_as_resolved": "17%"}}}, "atoms_in_the_cell": {"Hf": 4, "O": 63, "Ta": 2, "Y": 24, "Zr": 7}, "density_g_per_cm3": 6.013, "youngs_modulus_gpa": 106.331, "mean_coordination": 6.297, "mean_bond_length_angstrom": 2.229, "formation_energy_ev_per_atom": -3.776, "static_dielectric_constant": 20.848, "refractive_index": 2.057, "tauc_gap_ev": 5.264, "bulk_modulus_gpa": 114.192, "shear_modulus_gpa": 39.534, "electronic_dielectric_constant": 4.104, "hse06_gap_between_levels_at_gamma_ev": 5.214, "failures": [], "structure_from_the_learned_potential": {"cubic_cell_side_angstrom": 11.045, "positions_angstrom": {"Hf": [[9.636, 3.61, 1.2], [2.698, 3.854, 7.614], [5.421, 2.36, 8.529], [8.22, 4.482, 4.682]], "O": [[3.468, 9.491, 3.013], [7.212, 6.428, 8.7], [1.019, 3.681, 8.715], [6.188, 7.109, 3.047], [6.996, 8.546, 5.974], [2.085, 4.22, 0.417], [4.238, 2.542, 6.839], [1.872, 5.901, 7.281], [9.659, 4.459, 3.158], [1.686, 3.069, 5.954], [7.964, 7.718, 0.174], [2.443, 0.616, 5.065], [10.016, 8.031, 7.177], [0.696, 5.498, 4.683], [8.517, 2.102, 1.887], [9.293, 3.939, 6.386], [7.919, 4.438, 0.515], [3.769, 4.593, 4.782], [1.653, 0.864, 7.984], [7.309, 1.296, 8.535], [6.126, 10.007, 3.233], [3.611, 6.81, 3.236], [0.235, 2.552, 1.838], [10.517, 10.918, 9.566], [10.387, 5.513, 0.952], [8.56, 10.467, 3.758], [1.119, 7.62, 1.303], [4.543, 6.959, 6.312], [6.446, 5.251, 5.311], [10.179, 1.625, 7.483], [2.469, 2.704, 3.004], [2.943, 6.638, 10.316], [7.621, 9.455, 9.409], [0.329, 10.3, 5.864], [5.627, 6.394, 0.014], [2.789, 9.887, 0.342], [9.553, 2.665, 10.251], [4.821, 0.348, 8.521], [6.638, 0.472, 0.747], [6.005, 3.301, 10.243], [0.805, 8.056, 4.282], [6.847, 3.687, 7.642], [6.975, 4.428, 2.987], [5.453, 9.021, 0.585], [5.345, 10.806, 5.706], [10.54, 1.836, 4.592], [2.498, 9.458, 8.426], [9.441, 10.414, 0.995], [9.923, 5.648, 8.993], [1.309, 1.336, 10.869], [3.524, 2.826, 9.288], [5.254, 8.368, 8.693], [9.102, 6.289, 5.168], [9.002, 7.787, 2.838], [3.055, 8.898, 5.653], [5.428, 1.569, 3.299], [3.769, 1.609, 0.748], [4.376, 5.106, 8.251], [7.988, 0.189, 6.242], [0.773, 10.57, 2.549], [4.683, 4.299, 1.74], [0.11, 8.162, 9.808], [7.524, 2.435, 4.993]], "Ta": [[2.142, 2.539, 1.155], [6.225, 7.983, 10.29]], "Y": [[10.011, 0.702, 2.76], [3.31, 7.883, 1.269], [0.363, 9.643, 8.019], [8.348, 0.445, 10.408], [9.115, 7.689, 9.171], [2.522, 6.581, 5.127], [6.601, 10.117, 7.573], [3.852, 2.392, 4.688], [3.066, 0.334, 9.871], [3.433, 10.748, 6.804], [6.377, 2.756, 1.464], [7.74, 9.386, 1.905], [5.136, 8.537, 4.564], [10.591, 5.721, 6.77], [0.643, 3.539, 3.948], [0.494, 9.676, 0.477], [4.215, 4.692, 10.629], [8.994, 8.51, 5.179], [10.848, 6.67, 2.912], [7.721, 6.204, 1.785], [4.702, 10.885, 1.777], [0.758, 6.088, 10.488], [8.042, 4.413, 9.423], [3.297, 7.418, 8.267]], "Zr": [[8.295, 2.125, 6.856], [1.771, 9.775, 4.128], [5.953, 5.829, 7.13], [6.867, 0.448, 4.474], [5.093, 5.345, 3.435], [0.16, 1.932, 9.248], [0.636, 1.24, 6.098]]}}, "structure_relaxed_by_dft": {"cubic_cell_side_angstrom": 11.027, "positions_angstrom": {"Hf": [[9.596, 3.614, 1.201], [2.845, 3.934, 7.52], [5.514, 2.337, 8.461], [8.13, 4.451, 4.735]], "O": [[3.425, 9.475, 3.002], [7.245, 6.483, 8.795], [1.097, 3.706, 8.614], [6.05, 7.073, 3.092], [6.966, 8.201, 6.204], [2.1, 4.225, 0.371], [4.307, 2.512, 6.779], [1.855, 5.941, 7.254], [9.537, 4.473, 3.154], [1.702, 3.097, 5.918], [7.991, 7.675, 0.224], [2.461, 0.636, 5.036], [10.02, 8.063, 7.185], [0.608, 5.547, 4.65], [8.487, 2.054, 1.838], [9.411, 3.81, 6.256], [7.863, 4.411, 0.563], [3.676, 4.625, 4.886], [1.699, 0.883, 7.977], [7.338, 1.133, 8.5], [6.108, 9.95, 3.203], [3.487, 6.788, 3.231], [0.218, 2.568, 1.838], [10.55, 10.913, 9.59], [10.432, 5.458, 0.929], [8.54, 10.415, 3.741], [1.105, 7.64, 1.287], [4.423, 7.078, 6.196], [6.369, 5.25, 5.4], [10.21, 1.547, 7.509], [2.416, 2.785, 3.026], [2.977, 6.635, 10.327], [7.609, 9.404, 9.464], [0.362, 10.327, 5.847], [5.702, 6.323, 0.074], [2.825, 9.898, 0.33], [9.568, 2.708, 10.23], [4.843, 0.341, 8.484], [6.616, 0.443, 0.74], [6.039, 3.25, 10.201], [0.568, 8.142, 4.266], [7.06, 3.496, 7.652], [6.866, 4.38, 3.065], [5.45, 8.95, 0.564], [5.369, 10.608, 5.697], [10.521, 1.794, 4.595], [2.544, 9.476, 8.406], [9.446, 10.368, 1.0], [9.921, 5.637, 8.987], [1.341, 1.38, 10.841], [3.602, 2.891, 9.188], [5.302, 8.248, 8.61], [8.98, 6.236, 5.326], [8.882, 7.697, 2.898], [2.913, 8.922, 5.592], [5.392, 1.52, 3.301], [3.778, 1.646, 0.754], [4.433, 5.252, 8.185], [7.984, 0.046, 6.206], [0.807, 10.647, 2.496], [4.63, 4.304, 1.759], [0.195, 8.153, 9.762], [7.51, 2.365, 4.985]], "Ta": [[2.142, 2.575, 1.175], [6.275, 7.908, 10.258]], "Y": [[9.974, 0.702, 2.755], [3.299, 7.861, 1.255], [0.391, 9.665, 8.001], [8.366, 0.488, 10.43], [9.165, 7.7, 9.187], [2.404, 6.641, 5.124], [6.604, 10.086, 7.629], [3.822, 2.414, 4.654], [3.099, 0.378, 9.835], [3.444, 10.732, 6.773], [6.333, 2.731, 1.486], [7.737, 9.348, 1.878], [4.957, 8.564, 4.464], [10.579, 5.627, 6.794], [0.555, 3.567, 3.964], [0.53, 9.708, 0.444], [4.249, 4.69, 10.559], [9.025, 8.45, 5.199], [10.785, 6.677, 2.839], [7.559, 6.16, 1.809], [4.681, 10.844, 1.732], [0.789, 6.061, 10.442], [7.99, 4.441, 9.424], [3.276, 7.385, 8.275]], "Zr": [[8.356, 2.025, 6.819], [1.676, 9.804, 4.121], [6.097, 6.413, 6.974], [6.845, 0.396, 4.459], [4.988, 5.326, 3.496], [0.211, 1.999, 9.23], [0.684, 1.286, 6.1]]}}, "run_times": ["melt and quench on the learned potential PET-MAD-S 1.6 (with VASP's single points, to correct its pressure), 6 runs (100 to 103 atoms): 7,815 to 13,052 s each on 4 vCPUs (AMD EPYC).", "r²SCAN+rVV10 relaxation in VASP, 6 runs (100 to 103 atoms): 311 to 625 s each on 16 vCPUs (AMD EPYC, Intel Xeon).", "r²SCAN response to a field in VASP, 4 runs (100 to 103 atoms): 1,234 to 2,660 s each on 16 vCPUs (AMD EPYC, Intel Xeon).", "r²SCAN+rVV10 force constants in VASP, 4 runs (100 to 103 atoms): 588 to 962 s each on 16 vCPUs (AMD EPYC).", "r²SCAN+rVV10 elastic constants in VASP, 6 runs (100 to 103 atoms): 792 to 2,028 s each on 16 vCPUs (AMD EPYC, Intel Xeon).", "HSE06 levels in VASP, 4 runs (100 to 103 atoms): 292 to 420 s each on 16 vCPUs (AMD EPYC).", "r²SCAN optical spectrum in VASP, 4 runs (100 to 103 atoms): 579 to 1,170 s each on 16 vCPUs (AMD EPYC, Intel Xeon)."]}